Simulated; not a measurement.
{"step": "CH3OH* → CH3* + OH*", "face": "NiSi(111)", "about": "Part of a network of reactions for the thermal atomic layer deposition of NiSi on itself. The slab was cut from the crystal at rev-vdW-DF2's lattice (a = 5.156, b = 3.364, c = 5.600 Å), and is 8.2 Å thick, with its lowest 57% of atoms held and Ni and Si outermost. In rev-vdW-DF2 it had the lowest surface energy, by only 1 to 3%, of 39 endings of 9 low-index faces that aren't polar, each in its smallest cell, at chemical potentials midway between those of the film's equilibria with its two neighbouring solids. In rev-vdW-DF2's tests of this slab with Cl, CO and an adatom, a finer k-mesh than the energies' moved an energy of adsorption by up to 0.01 eV (0.8%), a wider cell (where the site was the same) by 0.009 eV (0.7%), and more held layers by 0.03 eV (2.3%), where the percentages are of those energies' mean size.", "method": "Plane-wave PAW DFT in our DFT code. rev-vdW-DF2 made the structures and vibrations, from starts that learned potentials proposed, and r²SCAN+rVV10, optB88-vdW and RPBE are single points on those structures. optB88-vdW is close kin to rev-vdW-DF2, so their agreement shows little, and RPBE has no dispersion, so it binds large fragments too weakly. A star marks what is adsorbed. Each fragment is alone in its cell on a clean face, where a film that grows is crowded and rough. Energies are electronic, with no zero-point energy unless they say so. The slab is Ni42Si48, with its lowest 51 atoms held, in a cell of 1.16 nm² by 25 Å, with a dipole correction. Its k-mesh is 2×2 shifted for structures and 3×3 shifted for energies, which are extrapolated from a Gaussian smearing of 0.2 eV. Each energy had a search for lower electronic states. rev-vdW-DF2's also tested for a magnet, and the other methods have spin only where it found one. Wavenumbers are with the slab held still, so by the reduced mass the stretch of a bond to one of its atoms is too low, by up to about half where that atom is much the lighter. Reactants and products are each at their lowest found, and apart, from runs that aren't among those timed here. Free molecules and solids were relaxed in rev-vdW-DF2 too, in cells and meshes of their own, and each method has one cutoff for them and the slab. Atoms count as bonded within 1.22 times the sum of their covalent radii plus 0.1 Å, and hollows of different stacking aren't told apart.", "search": "The learned potential PET-MAD began 18 scans and 40 guesses with the bonds half made, and refined the lowest, which it also tried at 24 other places. Another learned potential climbed from 32 copies of the lowest tops. DFT tried 4 of the lowest paths, and a lower one may exist. Moves between sites and conformers are taken to be faster than the step. One calculator jumped between all these structures, which is the likely cause of any warning on its trajectory's energy.", "known_errors": ["Against 15 barriers of small molecules on Ru, Rh, Ir and NiAl, derived from measurements (three are those of functionals that match molecular beams, one of them RPBE), the mean absolute error was 0.41 eV (46% of the mean size) in rev-vdW-DF2, 0.50 (55%) in r²SCAN+rVV10, 0.35 (39%) in optB88-vdW and 0.16 (18%) in RPBE. On average rev-vdW-DF2 put the 7 from the gas 0.56 eV (77%) too low, the 5 splittings on the surface 0.29 eV (31%) too low and the 3 recombinations 0.28 eV (22%) too high. In rev-vdW-DF2, 29 differences between them of over 0.2 eV (0.87 on average) were 58% off, and 86% had the right sign. So rev-vdW-DF2 missed our pass mark (0.2 eV and 25%, with differences under 50% off and 85% right in sign). RPBE met it. Trends between faces are barely tested. No measured case had a halogen, a precursor or a large ligand, or was on Mo or a silicide.", "A random 162 steps were searched again on PET-MAD alone, about three times as hard and from another seed. In rev-vdW-DF2 its top was over 0.1 eV lower (about 14% of a typical barrier) in 24, and that much higher in 11. Only 10 of the lower ones were converged saddles that lead to the products, and those were at most 0.5 eV lower.", "As a test of the program alone, VASP made r²SCAN+rVV10 single points on the same structures for 1099 steps of smaller fragments without spin. Its barriers differed from our DFT code's by a mean 0.004 eV (0.6% of their mean size), and by at most 0.03."], "outcome": "The top is a saddle that was converged on DFT's forces, with a negative curvature along its mode. DFT relaxations from its two sides gave the structures before and after it. Those could stop at 0.05 eV/Å, so either may be a shelf and no true minimum.", "top_above_the_reactants_eV": {"rev-vdW-DF2": 0.87, "r²SCAN+rVV10": 0.86, "optB88-vdW": 0.78, "RPBE": 0.76, "range": "0.11 eV, 13% of their mean size (0.09 eV without RPBE)"}, "top_above_the_free_molecule_eV": {"rev-vdW-DF2": 0.02, "r²SCAN+rVV10": -0.18, "optB88-vdW": -0.05, "RPBE": 0.52, "range": "0.70 eV, 364% of their mean size (0.20 eV without RPBE)", "signs": "differ, but only by RPBE's"}, "reaction_energy_eV": {"rev-vdW-DF2": -2.18, "r²SCAN+rVV10": -2.38, "optB88-vdW": -2.25, "RPBE": -2.26, "range": "0.20 eV, 9% of their mean size (0.20 eV without RPBE)", "signs": "agree"}, "rates": {"about": "By transition-state theory, at kT/h over the highest in free energy of the top and the two sides, with no tunnelling, diffusion or count of equivalent paths. Where two fragments meet, a constant is per site, and is to be multiplied by both coverages. The adsorbate's atoms vibrate harmonically on a rigid slab, with imaginary modes and those under 50 cm⁻¹ raised to that, which understates the entropy of what is loosely bound.", "°C": [200, 300, 400], "forward": {"rev-vdW-DF2_zero_point_change_to_the_top_eV": -0.16, "rev-vdW-DF2_prefactor_over_the_top_at_300_°C_per_s": "4.6e+13", "log10_rate_constant_per_s": {"rev-vdW-DF2": [6.0, 7.5, 8.5], "r²SCAN+rVV10": [6.0, 7.5, 8.5], "optB88-vdW": [6.9, 8.2, 9.1], "RPBE": [7.1, 8.4, 9.3], "range": [1.1, 0.9, 0.8], "range_without_RPBE": [0.9, 0.7, 0.6]}}, "backward": {"rev-vdW-DF2_zero_point_change_to_the_top_eV": -0.06, "rev-vdW-DF2_prefactor_over_the_top_at_300_°C_per_s": "1.7e+13", "log10_rate_constant_per_s": {"rev-vdW-DF2": [-18.7, -13.1, -9.1], "r²SCAN+rVV10": [-20.8, -14.8, -10.6], "optB88-vdW": [-18.5, -12.9, -9.0], "RPBE": [-18.5, -12.9, -8.9], "range": [2.3, 1.9, 1.7], "range_without_RPBE": [2.3, 1.9, 1.6]}}, "from_the_gas": {"about": "Of an ideal gas that is trapped at every collision, and then either leaves or takes this step, on 15 sites a nm².", "collisions_per_site_and_s_at_10_Pa": [14000.0, 13000.0, 12000.0], "log10_chance_per_collision": {"rev-vdW-DF2": [-2.2, -2.1, -2.0], "r²SCAN+rVV10": [-0.3, -0.5, -0.6], "optB88-vdW": [-1.4, -1.4, -1.4], "RPBE": [-7.4, -6.5, -5.7], "range": [7.1, 6.0, 5.1], "range_without_RPBE": [1.9, 1.6, 1.4]}}}, "in_rev-vdW-DF2": {"apart": {"CH3OH*": "O to 1 Si", "CH3*": "C to 1 Si", "OH*": "O to 1 Si"}, "along_the_path": {"before": {"eV_against_the_top_on_the_structures_mesh": -0.85, "parting_C1–O5_Å": 1.47, "bonded": "O to 1 Si"}, "top": {"eV_against_the_top_on_the_structures_mesh": 0.0, "parting_C1–O5_Å": 2.11, "bonded": "O to 1 Si"}, "after": {"eV_against_the_top_on_the_structures_mesh": -2.14, "parting_C1–O5_Å": 3.22, "bonded": "C to 1 Si; O to 1 Si"}}, "at_the_top": {"bonds_to_the_slab_Å": {"O5–Si(s)": [1.73]}, "own_bonds_Å": {"C1–H2": 1.09, "C1–H3": 1.09, "C1–H4": 1.09, "O5–H6": 0.98}, "bader_charge_e": -0.51, "bader_charges_e": {"C1": 0.02, "H2": 0.06, "H3": 0.06, "H4": 0.07, "O5": -1.28, "H6": 0.56}, "work_function_eV": {"clean": 4.92, "with_it": 4.38}, "moment_of_the_cell_μB": 0.55, "largest_move_of_a_slab_atom_Å": 0.05, "wavenumbers_cm-1": "343i 53 87 90 148 154 313 466 569 597 874 892 1362 1367 3017 3190 3198 3553", "structure_Å": "C1 0.00 0.00 2.82; H2 0.21 -0.44 3.79; H3 0.61 0.83 2.48; H4 -0.99 -0.13 2.38; O5 1.02 -1.46 1.69; H6 0.65 -2.32 1.98; Si(s) 1.42 -1.46 0.01"}}, "notes": ["No barrier was sought between the gas and its adsorbed state."], "run_times": ["a search for a fragment's poses with the learned potential PET-MAD (96 atoms): 406 s on 16 vCPUs (AMD EPYC).", "a search for a step's saddles with the learned potential PET-MAD (96 atoms): 2,256 s on 16 vCPUs (AMD EPYC).", "rev-vdW-DF2 search for a saddle and its ends in our DFT code, with the learned potential PET-MAD choosing the steps, 3 runs (96 atoms): 710 to 6,057 s each on 16 vCPUs (AMD EPYC).", "rev-vdW-DF2 relaxation of a slab in our DFT code (90 atoms): 40 s on 16 vCPUs (AMD EPYC).", "rev-vdW-DF2 single point on a slab in our DFT code, with a search for lower electronic states, 4 runs (90 to 96 atoms): 27 to 530 s each on 16 vCPUs (AMD EPYC).", "r²SCAN+rVV10 single point on a slab in our DFT code, with a search for lower electronic states, 3 runs (90 to 96 atoms): 126 to 428 s each on 16 vCPUs (AMD EPYC).", "optB88-vdW single point on a slab in our DFT code, with a search for lower electronic states, 3 runs (90 to 96 atoms): 44 to 315 s each on 16 vCPUs (AMD EPYC).", "RPBE single point on a slab in our DFT code, with a search for lower electronic states, 3 runs (90 to 96 atoms): 29 to 261 s each on 16 vCPUs (AMD EPYC).", "searches for saddles and their ends with a learned potential, and not DFT (96 atoms): 55 s on one shared H100.", "rev-vdW-DF2 force constants of an adsorbate by finite differences in our DFT code, 2 runs (96 atoms): 596 to 1,261 s each on 16 vCPUs (AMD EPYC)."]}